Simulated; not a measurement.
{"formula": "Sc5Ni2Cu", "space_group": "I4/mcm", "property": "magnetic ground state among collinear orders", "method": {"name": "r²SCAN", "program": "dft", "known_error": "On metals with no moment on V to Ni or in an f shell in our tests, it told rightly whether a magnet has a net moment or is an antiferromagnet in 4 of 7, gave moments to 7 of 18 that have no magnetic order, and made weak magnets' moments several times too large. Its competing phases and elements may have used any of our builds. Put on one zero, their energies agreed within 0.13 meV per atom in nine of ten, but about one magnetic run in fifty ended in another state."}, "notes": ["The moments are spins alone, and a site's is that within a sphere whose radius is about 0.4 of its atom's shortest bond.", "A label such as Sc1 counts that element's sites, in the structure's order.", "The polarisation is averaged over about 0.1 eV."], "caution": "Some of these results are doubtful; see the notes after them.", "structure": {"cell": {"a": 7.114, "c": 11.722}, "sites": [["Sc", "4c", 0, 0, 0], ["Sc", "16l", 0.1608, 0.6608, 0.1414], ["Ni", "8h", 0.3704, 0.8704, 0], ["Cu", "4a", 0, 0, 0.25]], "relaxed_in": "r²SCAN", "starting_structure": "a calculated one from the Alexandria database"}, "values": {"magnetic_order": "ferromagnetic", "kind_of_order_is_decided_in_this_method": false, "net_moment_μB_per_formula_unit": 0.65, "magnetisation_T": 0.051, "site_moments_μB": {"Sc1": 0.13, "Sc2": 0.05}, "spin_polarisation_at_fermi_level_percent": 12, "list_of_orders": [{"order": "parallel spins", "energy_meV_per_magnetic_atom": 0}, {"order": "no moments", "energy_meV_per_magnetic_atom": 6.9}]}, "ground_state": {"method": "r²SCAN", "program": "dft", "energy_above_hull_meV_per_atom": 34}, "notes_on_the_results": {"notes": ["By their coarse meshes of k-points, the list's energies can be several meV off.", "The magnetic order is undecided, since the lowest states are too close to rank with confidence. One of them has no moments, and the values are for another. DFT often gives a metal weak moments that the real one lacks, so this one's may not be real.", "This is the lowest state found from nine collinear starts. The list's distances and energies, per magnetic atom, are from rougher runs with fewer k-points, on the structure relaxed from parallel spins. With the two compared states relaxed and with the full k-points, the best other state lies 3.9 meV per magnetic atom higher. Most of the moment lies outside the spheres of the atoms that count as magnetic, so these energies aren't couplings between those atoms' spins. The atoms that count as magnetic here are 1/5 of the Sc."]}}